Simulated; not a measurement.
{"subject": "Segregation of P in place of Si to the (101) twin boundary of TiSi2 (C54)", "series": ["Guests in place of Si at the (101) twin boundary of TiSi2 (C54), in which the guest changes", "P in place of Si at the grain boundaries of TiSi2 (C54), in which the boundary changes"], "method": "Plane-wave PAW r²SCAN, at a cutoff of 360 eV, with no spin–orbit coupling, zero-point energy or entropy. The periodic cell has 168 sites and one guest for every 0.80 nm² of the boundary, 9.6 Å from its images. Its size is fixed, and its second boundary, whose atoms are held, is 14.5 Å away. The learned potential PET-MAD proposed forms at the boundary from 36 starts. r²SCAN relaxed 4 of those forms, mostly the likeliest to be lowest. The perfect crystal, in a cell of 96 sites, was searched likewise. Throughout, the perfect crystal included, the guest replaces one Si atom. It may prefer another sort of site, which isn't compared here. A guest beside a vacancy wasn't tried, and a large one may lie lower there. Relaxations ran to 0.015 eV/Å, looser than the program's default, on 6 k-points with a Gaussian smearing of 0.25 eV. Each energy is a single point on 24 k-points, at a smearing of 0.15 eV, with a search for lower electronic states, extrapolated to no smearing. In those the program solves a few k-points and interpolates to the rest, which isn't its default, and the search's trials take a coarser mesh. The other cells' meshes are about as dense. The other methods are such single points on r²SCAN's lowest structures, scaled to their own volume of TiSi2: PBEsol (330 eV, lengths × 0.996) and RPBE (330 eV, lengths × 1.0114). Neighbours are an element's atoms up to 1.25 times as far as its nearest. A segregation energy is a form's energy less that of the guest's lowest form in the perfect crystal, so a negative one means that the boundary binds it. Whether the guest would dissolve or precipitate isn't tested.", "known_errors": "In our tests on 6 cases in conducting compounds, twice the area moved the lowest segregation energy by 0.03 eV on average (3% of the mean size, and at most 0.05 eV), and the change in the work of separation by 0.02 eV on average (2% of the mean size, and at most 0.03 eV). Harder searches on other potentials found a form over 0.05 eV lower, in the bulk or at the boundary, in 1 of 20 random cases, and on the faces in 1 of 20. The wider cells were of NiAl, RuAl and TiN, the searches were in those, ZrN and TaN, and neither had a silicide or an antisite.", "lab_check": "Too few measurements could be compared to pass or fail our segregation energies in conducting compounds. Against the only one, a loosely measured free energy in NiAl, r²SCAN bound the guest too strongly, by 438% of the measured size.", "clean_boundary": {"method": "r²SCAN", "crystal": "C54", "disorientation_deg": 58.59, "energy_J_m2": 0.306, "excess_volume_A": -0.12, "work_of_separation_J_m2": 3.55, "roomiest_hole_radius_A": 1.76, "roomiest_hole_radius_in_the_bulk_A": 1.74, "repeat_in_coincidence_cells": 1, "found_by": "A search of 928 trials on interatomic potentials, ranked by the learned PET-MAD, varied the grains' slide, the boundary's number of atoms and its repeat, at the crystal's composition. r²SCAN relaxed the lowest candidates, and this is the lowest of those that ended soundly, or the simplest that ties with it."}, "in_the_perfect_crystal": [{"form": "in place of Si", "r²SCAN": {"site_without_the_guest": {"neighbours": "5 Si at a mean 2.66 Å and 5 Ti at a mean 2.67 Å", "Voronoi_volume_A3": 13.9}, "guest_to_neighbours_A": {"Ti": [2.5, 2.5, 2.69, 2.69, 2.76], "Si": [2.53, 2.54, 2.66, 2.88, 2.88]}, "guest_Voronoi_volume_A3": 13.9, "largest_move_of_the_host_A": 0.07, "guest_Bader_charge_e": -1.16}}], "at_the_boundary": [{"form": "in place of Si, on the plane", "such_places_per_nm2": 4.98, "r²SCAN": {"site_without_the_guest": {"neighbours": "8 Si at a mean 2.82 Å and 5 Ti at a mean 2.63 Å", "Voronoi_volume_A3": 13.6}, "guest_to_neighbours_A": {"Ti": [2.48, 2.48, 2.63, 2.68, 2.68], "Si": [2.52, 2.52, 2.8, 2.8, 2.88, 3.07, 3.15, 3.15]}, "guest_Voronoi_volume_A3": 13.6, "largest_move_of_the_host_A": 0.06, "guest_Bader_charge_e": -1.21, "segregation_energy_eV": 0.1}}, {"form": "in place of Si, 2.1 Å from the plane", "such_places_per_nm2": 9.95, "r²SCAN": {"site_without_the_guest": {"neighbours": "6 Si at a mean 2.71 Å and 5 Ti at a mean 2.66 Å", "Voronoi_volume_A3": 13.7}, "guest_to_neighbours_A": {"Ti": [2.49, 2.49, 2.65, 2.67, 2.79], "Si": [2.53, 2.54, 2.63, 2.81, 2.86, 3.13]}, "guest_Voronoi_volume_A3": 13.6, "largest_move_of_the_host_A": 0.07, "guest_Bader_charge_e": -1.15, "segregation_energy_eV": 0.14}}, {"form": "in place of Si, on the plane", "such_places_per_nm2": 4.98, "r²SCAN": {"site_without_the_guest": {"neighbours": "5 Ti at a mean 2.61 Å and 6 Si at a mean 2.72 Å", "Voronoi_volume_A3": 13.6}, "guest_to_neighbours_A": {"Ti": [2.48, 2.48, 2.62, 2.62, 2.66], "Si": [2.48, 2.69, 2.75, 2.75, 2.88]}, "guest_Voronoi_volume_A3": 13.7, "largest_move_of_the_host_A": 0.07, "guest_Bader_charge_e": -1.18, "segregation_energy_eV": 0.19}}, {"form": "in place of Si, 2.0 Å from the plane", "such_places_per_nm2": 9.95, "r²SCAN": {"site_without_the_guest": {"neighbours": "5 Si at a mean 2.62 Å and 5 Ti at a mean 2.67 Å", "Voronoi_volume_A3": 13.7}, "guest_to_neighbours_A": {"Ti": [2.51, 2.52, 2.65, 2.67, 2.78], "Si": [2.52, 2.54, 2.62, 2.76, 2.88]}, "guest_Voronoi_volume_A3": 13.7, "largest_move_of_the_host_A": 0.08, "guest_Bader_charge_e": -1.16, "segregation_energy_eV": 0.2}}], "lowest_form": {"segregation_energy_eV": {"r²SCAN": 0.1, "PBEsol": 0.08, "RPBE": 0.08}, "agreement": "The methods agree on the sign. In r²SCAN, PBEsol and RPBE the guest prefers the bulk. They span 0.02 eV, or 20% of the largest."}, "cohesion": {"method": "The cell is parted at the weakest cut that was found for the clean boundary (others may be as weak) by 13 Å of vacuum, with a dipole correction, and relaxed. The change in the work of separation is the guest's energy on the faces less that in its lowest form at the boundary (Rice and Wang's measure), so a positive one strengthens it and a negative one embrittles it. This is ideal brittle parting, with no plasticity, and it matters only as far as the guest gathers there. r²SCAN relaxed 3 of the potential's forms on the faces.", "lab_check": "Too few measurements could be compared to pass or fail our changes to cohesion in conducting compounds. r²SCAN had the right sign for 0 of 2 guests that mechanical tests find to strengthen NiAl's boundaries, or for 2 of 2 with the guest left where the cut finds it. No other compound was checked.", "doubts": ["Some of these results are doubtful; see the notes after them."], "with_the_guest_in_its_lowest_form_on_or_just_under_either_face": {"form": "in place of Si, in the outermost plane of a face that ends in Si and Ti", "r²SCAN": {"site_without_the_guest": {"neighbours": "4 Ti at a mean 2.58 Å and 5 Si at a mean 2.84 Å"}, "guest_to_neighbours_A": {"Ti": [2.41, 2.46, 2.47, 2.78], "Si": [2.68, 2.82, 3.19]}, "largest_move_of_the_host_A": 1.39, "guest_Bader_charge_e": -1.19, "change_in_work_function_eV": 0.11, "segregation_energy_eV": -0.62}, "change_in_work_of_separation_eV_per_guest": {"r²SCAN": -0.72, "PBEsol": -0.41, "RPBE": -0.66}, "at_this_coverage": {"r²SCAN": {"J_m2": -0.14, "percent_of_the_clean_work": -4.0}}, "agreement": "The methods agree on the sign. In r²SCAN, PBEsol and RPBE it lowers the work of separation of the boundary. They span 0.31 eV, or 43% of the largest."}, "with_the_guest_left_where_that_cut_finds_it": "the same form", "notes_on_the_results": {"doubts": ["The host's moves on the faces count from a stored cell, which moves by up to 0.6 Å with no guest.", "In r²SCAN, on the faces, the cell without the guest is magnetic, which may be an artefact."]}}, "structure": {"about": "The lowest form at the boundary, relaxed in r²SCAN, in Å, from the guest outwards. The boundary is normal to z.", "cell": [[8.228, 4.885, 0.0], [-8.228, 4.885, 0.0], [0.0, 0.0, 28.94]], "atoms": "P 0.00 0.00 0.00; Ti 0.65 2.39 0.00; Ti 0.66 -2.40 0.00; Si -0.67 -1.27 2.07; Si -0.67 -1.27 -2.07; Ti 2.63 0.01 0.00; Ti -1.40 1.16 1.97; Ti -1.40 1.16 -1.97; Si 1.41 1.19 2.11; Si 1.41 1.19 -2.11; Si -2.87 0.20 0.00; Si -2.08 -2.25 0.00; Si 1.98 -1.28 -2.09; Si 1.99 -1.28 2.09; Si -2.07 2.64 0.00; Si 3.33 -2.43 0.00; Si 3.32 2.44 0.00; Ti -3.46 -1.27 -1.99; Ti -3.46 -1.27 1.99; Ti 0.65 -0.11 4.13; Ti 0.65 -0.11 -4.13; Si -0.68 3.61 2.04; Si -0.67 3.61 -2.04; Ti -1.41 -3.71 1.98; Ti -1.42 -3.71 -1.97; Si 1.38 -3.71 2.06; Si 1.38 -3.71 -2.06; Si 1.98 3.62 -2.07; Si 1.98 3.62 2.07; Si -2.14 -0.07 4.10; Si -2.14 -0.07 -4.10; Si 4.03 1.18 -2.04; Si 4.03 1.18 2.04; Si -0.07 2.33 -4.14; Si -0.07 2.33 4.14; Si -4.20 1.18 2.04; Si -4.21 1.18 -2.04; Si -0.07 -2.56 4.14; Si -0.07 -2.56 -4.14; Ti 4.77 -1.27 1.99; Ti 4.77 -1.27 -1.99; Si 3.43 -0.11 4.14; Si 3.43 -0.11 -4.14; Si 5.38 0.20 0.00; Si -2.73 2.36 4.10; Si -2.73 2.36 -4.10; Ti 2.71 2.34 -4.13; Ti 2.71 2.34 4.13; Si -2.73 -2.52 4.10; Si -2.73 -2.52 -4.10; Ti -5.54 0.01 0.00; Ti 2.71 -2.55 4.14; Ti 2.71 -2.55 -4.14; Si -0.69 1.07 6.20; Si -0.69 1.07 -6.20; Si -4.80 -0.11 -4.13; Si -4.80 -0.11 4.13; Ti -1.41 -1.37 -6.18; Ti -1.41 -1.37 6.18; Si 1.37 -1.39 6.21; Si 1.37 -1.39 -6.21; Si 1.98 1.05 -6.21; Si 1.98 1.05 6.21; Ti -3.46 1.07 6.18; Ti -3.46 1.07 -6.18; Ti -1.41 3.51 6.18; Ti -1.41 3.51 -6.18; Si 1.37 3.49 -6.21; Si 1.37 3.50 6.21; Si -0.69 -3.82 -6.20; Si -0.69 -3.82 6.20; Si 6.09 -0.08 4.10; Si 6.09 -0.08 -4.10; Si 4.05 -1.37 -6.20; Si 4.05 -1.37 6.20; Si -4.18 -1.37 -6.20; Si -4.18 -1.37 6.20; Ti 4.76 1.07 -6.18; Ti 4.76 1.07 6.18; Si -8.19 0.00 0.00; Si -0.07 -0.22 -8.27; Si -0.07 -0.22 8.27; Ti 0.65 2.22 -8.29; Ti 0.65 2.23 8.30; Ti -7.58 -0.11 4.13; Ti -7.58 -0.11 -4.13; Si -2.74 -0.20 -8.26; Si -2.74 -0.20 8.26; Ti 2.71 -0.22 -8.29; Ti 2.71 -0.22 8.29; Ti 0.65 -2.66 8.29; Ti 0.65 -2.66 -8.29; Si -2.13 2.24 8.26; Si -2.13 2.24 -8.26; Si -6.24 1.05 6.21; Si -6.24 1.05 -6.21; Si -2.13 -2.64 8.26; Si -2.13 -2.64 -8.26; Si 3.42 2.23 -8.27; Si 3.42 2.23 8.27; Si 3.42 -2.66 8.27; Si 3.42 -2.66 -8.27; Si -0.07 4.67 -8.27; Si -0.07 4.67 8.27; Si 5.49 -0.20 8.26; Si 5.49 -0.20 -8.26; Ti -5.52 -0.22 -8.30; Ti -5.52 -0.22 8.30; Si -0.68 -1.48 -10.34; Si -0.68 -1.48 10.34; Ti -1.41 0.96 -10.34; Ti -1.41 0.96 10.34; Si 1.38 0.93 -10.37; Si 1.38 0.94 10.38; Si 1.97 -1.51 -10.37; Si 1.98 -1.51 10.38; Si -0.68 3.41 -10.34; Si -0.68 3.41 10.34; Ti -3.46 -1.48 -10.34; Ti -3.46 -1.48 10.34; Si 1.97 3.38 -10.37; Si 1.98 3.38 10.38; Si 4.04 0.96 -10.34; Si 4.04 0.96 10.34; Ti -1.41 -3.92 -10.34; Ti -1.41 -3.92 10.34; Si 1.38 -3.95 -10.38; Si 1.38 -3.95 10.38; Si -4.19 0.96 -10.34; Si -4.19 0.96 10.34; Ti 4.76 -1.48 -10.34; Ti 4.76 -1.48 10.34; Ti 0.66 -0.32 -12.49; Ti 0.66 -0.32 12.49; Si -2.14 -0.31 12.40; Si -2.14 -0.31 -12.40; Si -0.09 2.12 -12.43; Si -0.09 2.12 12.43; Si -0.09 -2.77 -12.43; Si -0.09 -2.77 12.43; Si -2.73 2.13 -12.40; Si -2.73 2.13 12.40; Si 3.45 -0.33 -12.43; Si 3.45 -0.33 12.43; Ti 2.70 2.12 -12.49; Ti 2.70 2.12 12.49; Si -2.73 -2.76 -12.40; Si -2.73 -2.76 12.40; Ti 2.70 -2.77 -12.49; Ti 2.70 -2.77 12.49; Si -4.78 -0.33 -12.43; Si -4.78 -0.33 12.43; Si 6.09 -0.31 -12.40; Si 6.09 -0.31 12.40; Si -0.79 0.85 -14.47; Ti -7.57 -0.32 -12.49; Ti -7.57 -0.32 12.49; Ti -1.43 -1.59 -14.47; Si 2.08 0.64 -14.47; Si 1.28 -1.80 -14.47; Si 1.28 3.08 -14.47; Ti -3.45 0.85 -14.47; Ti -1.43 3.29 -14.47; Si -0.79 -4.03 -14.47; Si -4.08 -1.59 -14.47; Si 4.15 -1.59 -14.47; Ti 4.78 0.85 -14.47; Si -6.15 0.64 -14.47"}, "run_times": ["relaxations with the learned potential PET-MAD, which propose the guest's sites, 3 runs (96 to 168 atoms): 114 to 556 s each on 16 vCPUs (AMD EPYC).", "r²SCAN relaxation, 8 runs (96 to 168 atoms): 57 to 288 s each on 8 vCPUs (AMD EPYC, AMD EPYC 9755).", "r²SCAN single point, with a search for lower electronic states, in the DFT code, 2 runs (96 atoms): 237 to 284 s each on 8 vCPUs (AMD EPYC).", "PBEsol stresses of the perfect crystal, for its lattice, in the DFT code (6 atoms): 76 s on 16 vCPUs (AMD EPYC).", "PBEsol single point, with a search for lower electronic states, in the DFT code, 2 runs (96 atoms): 220 to 263 s each on 8 vCPUs (AMD EPYC).", "RPBE stresses of the perfect crystal, for its lattice, in the DFT code (6 atoms): 59 s on 16 vCPUs (AMD EPYC).", "RPBE single point, with a search for lower electronic states, in the DFT code, 2 runs (96 atoms): 164 to 276 s each on 8 vCPUs (Intel Xeon).", "r²SCAN single point, with a search for lower electronic states, in the DFT code, 2 runs (168 atoms): 30 to 74 s each on one H200.", "r²SCAN single point, with a search for lower electronic states, in the DFT code, 4 runs (168 atoms): 457 to 744 s each on 16 vCPUs (Intel Xeon).", "PBEsol single point, with a search for lower electronic states, in the DFT code (168 atoms): 684 s on 16 vCPUs (Intel Xeon).", "PBEsol single point, with a search for lower electronic states, in the DFT code, 2 runs (168 atoms): 18 to 33 s each on one H200.", "RPBE single point, with a search for lower electronic states, in the DFT code, 2 runs (168 atoms): 231 to 246 s each on 16 vCPUs (AMD EPYC).", "r²SCAN relaxation, in which at least one calculation stopped for want of memory, 7 runs: 195 to 606 s each on 8 vCPUs (AMD EPYC, Intel Xeon).", "r²SCAN relaxation, 4 runs (168 atoms): 922 to 1,260 s each on 16 vCPUs (AMD EPYC, Intel Xeon, Intel Xeon 6975P-C).", "r²SCAN relaxation, 3 runs (168 atoms): 30 to 34 s each on one H100.", "r²SCAN single point, with a search for lower electronic states, in the DFT code (168 atoms): 81 s on one H100.", "PBEsol single point, with a search for lower electronic states, in the DFT code (168 atoms): 35 s on one H100.", "RPBE single point, with a search for lower electronic states, in the DFT code (168 atoms): 38 s on one H100.", "RPBE single point, with a search for lower electronic states, in the DFT code (168 atoms): 27 s on one H200."]}